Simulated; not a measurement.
{"formula": "Sb2O3", "space_group": "C2/m", "property": "Mössbauer parameters", "of": {"nucleus": "121Sb"}, "method": {"name": "r²SCAN+rVV10", "program": "dft", "known_error": "In our tests its isomer shifts missed 16 measured ones by 0.5 mm/s on average, and its quadrupole couplings missed 83 measured ones of various elements, three of them Sb's, by 10% in the median."}, "notes": ["The parameters are for atoms at rest. Velocities are for the γ ray of 37.13 keV. The coupling is eQVzz, for the ground level's tabulated quadrupole moment Q of −543 mb (Stone, IAEA, INDC(NDS)-0833, 2021). A site's number counts its element's sites in the structure's order.", "The isomer shift is against InSb, from the density at the nucleus by a straight line that is fitted to the measured shifts of 16 sites. In our tests that line put InSb itself at +0.47 mm/s, and not at zero. How well it ranks similar crystals hasn't been tested.", "Spin–orbit coupling is left out, which can move the gradients at and beside Sb. In our tests it moved some heavy elements' by next to nothing, and Bi's in Bi₂Se₃ by over half.", "The remaining notes are on the crystal's structure and ground state.", "The gap in r²SCAN+rVV10 is typically 20 to 30% too narrow, by our tests."], "values": {"sites": {"Sb1": {"isomer_shift_mm_per_s": -2.62, "quadrupole_coupling_mm_per_s": 15.95, "Vzz_1e21_V_per_m2": -36.4, "asymmetry": 0.28, "Vzz_axis": "at 60° to its shortest bond (to O)"}, "Sb2": {"isomer_shift_mm_per_s": -3.26, "quadrupole_coupling_mm_per_s": 16.22, "Vzz_1e21_V_per_m2": -37.0, "asymmetry": 0.24, "Vzz_axis": "at 52° to its shortest bond (to O)"}}, "mean_isomer_shift_mm_per_s": -2.94}, "structure": {"cell": {"a": 14.536, "b": 4.136, "c": 5.848, "beta": 99.98}, "sites": [["Sb", "4i", 0.1013, 0, 0.3122], ["Sb", "4i", 0.3488, 0, 0.2304], ["O", "4i", 0.1511, 0, 0.6527], ["O", "4i", 0.2127, 0, 0.1694], ["O", "4i", 0.3798, 0, 0.5822]], "relaxed_in": "r²SCAN+rVV10", "starting_structure": "a calculated one from the Alexandria database"}, "ground_state": {"method": "r²SCAN+rVV10", "program": "dft", "energy_above_hull_meV_per_atom": 36, "magnetic_order": "none"}, "notes_on_the_results": {"notes": ["By Löwdin's projections, Sb1's valence shell holds 1.66 s and 1.98 p electrons, of which the p orbital along the axis of Vzz holds 0.91 electrons, and the two across it 0.54 each on average; Sb2's valence shell holds 1.67 s and 1.93 p electrons, of which the p orbital along the axis of Vzz holds 0.89 electrons, and the two across it 0.52 each on average. These counts move charge from anions to cations, so they compare only between sites with like neighbours, and to about 0.03 electron. In our tests such counts followed large changes of a gradient, but not always those of about 10%. In a few test crystals an s electron was worth about −19 mm/s of shift, and a p electron +1.", "The remaining notes are on the crystal's structure and ground state.", "The crystal's relaxation began in space group P-1 with 10 atoms in the primitive cell, and ended within 0.03 Å of the higher symmetry of space group C2/m.", "The crystal lies 36 meV per atom above another structure of this formula, a measured one (COD 9007587) in space group Pccn, whose strongest bonds, judged by their lengths, form a three-dimensional network.", "Another structure of this formula, a measured one (COD 9007609) in space group Fd-3m, made of separate Sb₄O₆ molecules, lies 32 meV per atom below the crystal."]}, "run_times": {"this_property": ["r²SCAN+rVV10 single point with electric field gradients (10 atoms, 240 k-points): 9 s on 16 vCPUs (Intel Xeon).", "r²SCAN+rVV10 single point (10 atoms, 240 k-points): 14 s on 16 vCPUs (Intel Xeon).", "Together these used 6.1 vCPU-minutes."]}}